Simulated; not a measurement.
{"formula": "CoMnP2O7", "space_group": "P1", "property": "surface energy and band edges", "of": {"face": "(1 0 -1)", "terminations": ["O, with PO at 1.30 Å beneath it as cut", "O, with O at 0.91 Å and P at 1.18 Å beneath it as cut"]}, "method": {"name": "r²SCAN+U (U = 2.3 eV on Co and 1.7 eV on Mn) on a slab", "program": "dft"}, "notes": ["The cut isn't flat, but goes round some atoms.", "The cut breaks 9.0 Co–O (2.05 to 2.17 Å) and 9.0 Mn–O (2.13 to 2.46 Å) bonds per nm², for the two new faces together.", "The slab's two sides differ, so its energy and stress are their means, and any pair of numbers is in the order of the terminations.", "With a U, the d or f electrons at a face may have several states, and no other was sought.", "The slab is bare and stoichiometric. A learned potential (PET-OMat) chose its cut.", "The remaining notes are on the crystal's structure and ground state.", "In our tests on oxides, the gap in r²SCAN with a U missed measured ones by 0.5 eV on average, and was about as often too wide as too narrow.", "r²SCAN+U can choose the wrong magnetic order, or give one to a crystal that really has none.", "With a U, an order of the d orbitals can distort a crystal far more than it really does."], "caution": "Some of these results are doubtful; see the notes after them.", "values": {"mean_surface_energy_J_per_m2": null, "ionisation_energy_eV": null, "electron_affinity_eV": null}, "structure": {"cell": {"a": 4.523, "b": 5.331, "c": 5.371, "alpha": 104.15, "beta": 97.62, "gamma": 97.77}, "sites": [["Co", "1a", 0, 0, 0], ["Mn", "1a", 0.0083, 0.3798, 0.6178], ["P", "1a", 0.411, 0.9018, 0.5361], ["P", "1a", 0.5932, 0.4679, 0.1055], ["O", "1a", 0.2167, 0.7808, 0.7037], ["O", "1a", 0.2377, 0.0511, 0.3769], ["O", "1a", 0.2931, 0.315, 0.9415], ["O", "1a", 0.4991, 0.6512, 0.3523], ["O", "1a", 0.7135, 0.0638, 0.6866], ["O", "1a", 0.7689, 0.6305, 0.96], ["O", "1a", 0.7861, 0.2983, 0.2243]], "relaxed_in": "r²SCAN+U (U = 2.3 eV on Co and 1.7 eV on Mn)", "starting_structure": "a calculated one from the Open Quantum Materials Database", "slab": {"atoms": 66, "thickness_A": 22.0, "surface_cell": {"a": 5.33, "b": 6.55, "gamma": 107.1}}}, "ground_state": {"method": "r²SCAN+U", "program": "dft", "energy_above_hull_meV_per_atom": 2, "magnetic_order": "antiferromagnetic"}, "notes_on_the_results": {"notes": ["As cut, the slab has an electric field inside, from a polar cut or from charge that passes between its sides, and it wasn't relaxed. Another termination of this face needn't have one. Such a field tilts a slab's levels, and makes its energy depend on its thickness. So its figures are unreliable, and none is given as a value.", "The remaining notes are on the crystal's structure and ground state.", "The crystal's structure is within 0.1 Å of space group C2.", "The crystal's relaxation began in space group C2 with 11 atoms in the primitive cell, and didn't keep that symmetry."], "on_the_method": {"known_error": "None applies, since it gives no value."}}, "run_times": {"this_property": ["The learned potential PET-OMat, first guess at the structure, which DFT may not use (22 atoms): 9 s on 4 vCPUs (Intel Xeon).", "The learned potential PET-OMat, screening and relaxations of candidate slabs, 7 runs: from 2.7 min (at most 96 atoms, 1 face) to 9.5 min (at most 96 atoms, 13 faces) on 16 vCPUs, summing to 30 min.", "r²SCAN+U single point, 22 runs (spin-polarised): from 14 s (22 atoms, 48 k-points) to 29 min (110 atoms, 48 k-points, cell with vacuum) on 16 vCPUs (AMD EPYC), summing to 1.7 h.", "r²SCAN+U single point (132 atoms, 55 k-points, spin-polarised, cell with vacuum): 50 min on 32 vCPUs (AMD EPYC).", "r²SCAN+U relaxation in a fixed cell, 7 runs (spin-polarised): from 34 s (22 atoms, 48 k-points, 6 steps) to 14 min (132 atoms, 8 k-points, cell with vacuum, 10 steps) on 16 vCPUs (AMD EPYC), summing to 36 min.", "r²SCAN+U single point with band energies, 2 runs (spin-polarised): 12 s (22 atoms, 36 k-points, bands at 1 k-point) and 9.2 min (132 atoms, 8 k-points, bands at 22 k-points, cell with vacuum) on 16 vCPUs (AMD EPYC).", "r²SCAN+U single point with band energies (22 atoms, 24 k-points, bands at 1 k-point, spin-polarised): 22 s on 4 vCPUs (AMD EPYC).", "HSE06 single point with band energies (22 atoms, 24 k-points, bands at 2 k-points, spin-polarised): 60 s on 16 vCPUs (AMD EPYC).", "Together these used 74 vCPU-hours.", "These runs were for 8 cuts of its faces together."]}}